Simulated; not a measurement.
{"formula": "Mg2V3O8", "space_group": "P6_3mc", "property": "band gap", "method": {"name": "HSE06, without phonons or spin–orbit coupling", "program": "dft", "known_error": "In our tests on seven magnetic oxides of Ti or V, HSE06's gap was 0.9 to 2.2 eV wider than the measured one."}, "notes": ["HSE06 can hold up moments and open a false gap in a compound that is really a metal, as many with one d electron or a mixed valence are.", "The remaining notes are on the crystal's structure and ground state.", "r²SCAN+U can choose the wrong magnetic order, or give one to a crystal that really has none.", "A U can give moments to a compound with one d electron that really has none, as it does the metal SrVO₃, and VO₂, whose ions really pair."], "caution": "The crystal's structure or ground state is in some doubt; see the notes after the results.", "values": {"band_gap_eV": 2.48, "gap_type": "direct", "valence_top_at": "K", "conduction_bottom_at": "K", "least_direct_gap_eV": 2.48, "sizes_of_the_largest_moments_within_atomic_spheres_μB": {"V": 0.8}}, "structure": {"cell": {"a": 5.808, "c": 9.378}, "sites": [["Mg", "2b", "1/3", "2/3", 0], ["Mg", "2b", "1/3", "2/3", 0.4034], ["V", "6c", 0.1617, 0.8383, 0.6792], ["O", "2a", 0, 0, 0.067], ["O", "2b", "1/3", "2/3", 0.7903], ["O", "6c", 0.1641, 0.8359, 0.2765], ["O", "6c", 0.4823, 0.5177, 0.5597]], "relaxed_in": "r²SCAN+U (U = 1 eV on V)", "starting_structure": "a calculated one from the Materials Project"}, "ground_state": {"method": "r²SCAN+U", "program": "dft", "energy_above_hull_meV_per_atom": 53, "band_gap_eV": 0.92, "magnetic_order": "ferromagnetic", "kind_of_order_is_decided_in_this_method": false}, "notes_on_the_results": {"notes": ["Both edges belong to the majority spin.", "The remaining notes are on the crystal's structure and ground state.", "Another structure of this formula, one from the Materials Project in space group P31c, lies 10 meV per atom below the crystal.", "The magnetic order is undecided, since the lowest states are too close to rank with confidence."]}, "run_times": {"this_property": ["HSE06 single point with band energies (26 atoms, 48 k-points, bands at 4 k-points, spin-polarised): 3.2 min on 16 vCPUs (Intel Xeon)."]}}